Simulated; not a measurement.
{"title": "Be dissolved in Ni₂Si", "series": ["Be in silicides, between the sites", "Be in silicides, on a metal's site", "Be in silicides, on a non-metal's site", "Guests in Ni₂Si, between the sites", "Guests in Ni₂Si, on the Ni site", "Guests in Ni₂Si, on the Si site"], "method": "Plane-wave PAW DFT in our DFT code, in a neutral periodic cell of the ideal crystal, of fixed size, at 0 K, with no zero-point energy or spin–orbit coupling. The learned potential PET-OMat-S 1.0 proposed starting structures, and gives none of the values. r²SCAN relaxed them with quicker settings: a 2×2×2 k-mesh, a smearing of 0.2 eV, coarser grids, larger cores for a host's late metals, and plane waves that fade out around 390 eV. r²SCAN's energies are single points at those structures, on a 7×7×6 mesh (interpolated from a coarser one) with that cutoff at 510 eV and a search for lower electronic and magnetic states, and are extrapolated from a smearing of 0.1 eV to none. PBEsol, RPBE and optB86b-vdW gave single points on the coarse mesh, with spin only where r²SCAN has moments and with those structures stretched to each one's own lattice, and take r²SCAN's correction for the mesh.", "definitions": "A solution energy is that of putting one guest atom in the crystal, and is positive where that costs energy. The guest comes from hexagonal close-packed Be. A removed host atom goes to a reservoir at either of two limits. Each is where the host meets that pure element (face-centred cubic Ni; diamond-cubic Si) or, if that comes first, where the other element's vacancies cost nothing. Each method has its own limits, which are named as in r²SCAN. These are outer bounds, which ignore antisites, the host's other compounds and any that the guest would form. A relaxation volume is by how much the defect would swell the crystal at a fixed shape (which the bulk modulus also assumes), from the cell's pressure. The strain energy is roughly what that swelling would take off the solution energy, and hasn't been taken off. A route's highest saddle includes the making of any vacancy, and so is its activation energy in equilibrium, along its easiest direction. Routes and sites that aren't listed aren't compared, and may be lower.", "known_errors": "These solution energies haven't been checked against measurements. Interstitials' barriers in compounds haven't been checked against measurements. In compounds, activation energies were on average 51% off the measured ones, and 9 of 10 were too high. That misses our mark for the values. In tests, a final mesh 1.6 times as dense moved 9 solution energies by 0.03 eV on average (0.9% of their size, and 0.06 eV at most). Cells of twice the size moved 15 solution energies by 0.05 eV on average (1.4% of their size, and 0.19 eV at most). VASP in our DFT code's place moved 9 solution energies by 0.01 eV on average (0.3% of their size, and 0.03 eV at most).", "host": {"name": "Ni₂Si", "structure": "Co₂Si type", "space_group": "Pnma (62)", "r²SCAN lattice constants, Å": [4.93, 3.698, 7.01], "r²SCAN bulk modulus, GPa": 219, "supercell": "96 sites, at least 10.19 Å from their images", "formation energy, eV per atom": {"r²SCAN": -0.53, "PBEsol": -0.62, "RPBE": -0.51, "optB86b-vdW": -0.54}, "r²SCAN mean Bader charges, e": {"Ni": -0.28, "Si": 0.56}, "r²SCAN chemical potentials, in eV from the pure elements'": {"Ni-rich": {"Ni": 0.0, "Si": -1.58}, "Si-rich": {"Ni": -0.79, "Si": 0.0}}}, "sites": {"on the Ni site": {"solution energy, eV": {"against pure Ni": {"r²SCAN": 0.76, "PBEsol": 0.78, "RPBE": 0.81, "optB86b-vdW": 0.84}, "Ni-rich": {"r²SCAN": 0.76, "PBEsol": 0.78, "RPBE": 0.81, "optB86b-vdW": 0.84}, "Si-rich": {"r²SCAN": -0.03, "PBEsol": -0.15, "RPBE": 0.04, "optB86b-vdW": 0.04}}, "agreement": "r²SCAN, PBEsol, RPBE and optB86b-vdW put its value against pure Ni from 0.76 to 0.84 eV, a spread of 11% of r²SCAN's value.", "in r²SCAN": {"guest's nearest atoms' distances, Å": {"Ni": [2.3, 2.38, 2.42, 2.51, 2.51, 2.52, 2.52, 2.78], "Si": [2.43, 2.43, 2.5, 2.5, 2.67]}, "guest's Bader charge, e": 1.57, "guest's Bader volume, Å³": 2.3, "guest's moment, μB": 0.0, "relaxation volume, Å³": -1.0, "those distances in the perfect crystal, Å": {"Si": [2.32, 2.32, 2.39, 2.55, 2.55], "Ni": [2.54, 2.54, 2.54, 2.54, 2.56, 2.61, 2.69, 2.69]}, "guest's distance from the site, Å": 0.27, "largest move of a host atom, Å": 0.15, "strain energy of the fixed cell, eV": 0.0, "atoms around the guest (x y z from it, Å)": "Ni 0.63 0.00 2.21; Ni 2.36 0.00 0.33; Ni -2.41 0.00 0.31; Si -1.25 1.87 -0.93; Si -1.25 -1.87 -0.93; Si 1.25 1.89 1.05; Si 1.25 -1.89 1.05; Ni -1.04 1.84 1.35; Ni -1.04 -1.84 1.35; Ni 1.27 1.78 -1.25; Ni 1.27 -1.78 -1.25; Si 0.76 0.00 -2.56; Ni -1.80 0.00 -2.12; Si -1.66 0.00 2.59", "each Wyckoff site's energy over the lowest, with the quicker settings, eV": [["4c", 0.0], ["4c", 0.2]]}}, "on the Si site": {"solution energy, eV": {"against pure Si": {"r²SCAN": 0.4, "PBEsol": 0.56, "RPBE": 0.32, "optB86b-vdW": 0.35}, "Ni-rich": {"r²SCAN": -1.18, "PBEsol": -1.32, "RPBE": -1.22, "optB86b-vdW": -1.26}, "Si-rich": {"r²SCAN": 0.4, "PBEsol": 0.56, "RPBE": 0.32, "optB86b-vdW": 0.35}}, "agreement": "r²SCAN, PBEsol, RPBE and optB86b-vdW put its value against pure Si from 0.32 to 0.56 eV, a spread of 60% of r²SCAN's value.", "in r²SCAN": {"guest's nearest atoms' distances, Å": {"Ni": [2.26, 2.26, 2.27, 2.27, 2.3, 2.3, 2.39, 2.57, 2.57, 2.63]}, "guest's Bader charge, e": 1.51, "guest's Bader volume, Å³": 2.4, "guest's moment, μB": 0.0, "relaxation volume, Å³": -4.0, "those distances in the perfect crystal, Å": {"Ni": [2.29, 2.29, 2.29, 2.3, 2.32, 2.32, 2.39, 2.55, 2.55, 2.68]}, "guest's distance from the site, Å": 0.04, "largest move of a host atom, Å": 0.07, "strain energy of the fixed cell, eV": 0.01, "atoms around the guest (x y z from it, Å)": "Ni 0.60 1.82 1.20; Ni 0.60 -1.82 1.20; Ni -0.10 0.00 -2.27; Ni 2.25 0.00 0.35; Ni -1.20 1.84 -0.68; Ni -1.20 -1.84 -0.68; Ni -0.78 0.00 2.26; Ni 1.25 1.86 -1.25; Ni 1.25 -1.86 -1.25; Ni -2.61 0.00 0.36; Si -2.35 0.00 -1.90; Si 2.46 0.00 -1.90; Si -1.98 1.83 1.56; Si -1.98 -1.83 1.56; Ni 1.68 0.00 2.84"}}, "added, as an interstitial": {"solution energy, eV": {"r²SCAN": 2.19, "PBEsol": 2.16, "RPBE": 1.96, "optB86b-vdW": 2.05}, "agreement": "r²SCAN, PBEsol, RPBE and optB86b-vdW put it from 1.96 to 2.19 eV, a spread of 11% of r²SCAN's value.", "in r²SCAN": {"form": "The guest lies off the sites, 1.07 Å from the nearest. Empty or shared site: Ni (1.1 Å from the guest). An atom of Ni lies off the sites, 1.94 Å from the guest.", "guest's nearest atoms' distances, Å": {"Ni": [1.94, 1.98, 2.17, 2.18, 2.18], "Si": [2.3, 2.4, 2.4]}, "guest's Bader charge, e": 1.57, "guest's Bader volume, Å³": 1.8, "guest's moment, μB": 0.0, "relaxation volume, Å³": 11.7, "atoms around the guest (x y z from it, Å)": "Ni -0.17 0.00 -1.94; Ni -1.11 0.00 1.64; Ni 2.12 0.00 -0.47; Ni 0.83 1.91 0.65; Ni 0.84 -1.91 0.65; Si 1.34 0.00 1.87; Si -1.48 -1.88 0.24; Si -1.48 1.88 0.24; Ni -2.59 0.00 -0.45; Si 1.05 -1.84 -1.68; Si 1.05 1.84 -1.68; Ni -1.77 -1.85 -2.08; Ni -1.77 1.85 -2.08", "strain energy of the fixed cell, eV": 0.09}}}, "compared": {"Ni-rich": {"lowest of these sites": {"r²SCAN": "Si site", "PBEsol": "Si site", "RPBE": "Si site", "optB86b-vdW": "Si site"}, "each route's highest saddle over the guest on its lowest site, eV": {"as an interstitial": {"r²SCAN": 3.98, "PBEsol": 4.14, "RPBE": 3.7, "optB86b-vdW": 3.89}, "by Ni vacancies": {"r²SCAN": 4.19, "PBEsol": 4.55, "RPBE": 4.02, "optB86b-vdW": 4.26}}, "lowest of these routes": {"r²SCAN": "as an interstitial", "PBEsol": "as an interstitial", "RPBE": "as an interstitial", "optB86b-vdW": "as an interstitial"}}, "Si-rich": {"lowest of these sites": {"r²SCAN": "Ni site", "PBEsol": "Ni site", "RPBE": "Ni site", "optB86b-vdW": "Ni site"}, "each route's highest saddle over the guest on its lowest site, eV": {"as an interstitial": {"r²SCAN": 2.82, "PBEsol": 2.98, "RPBE": 2.44, "optB86b-vdW": 2.59}, "by Ni vacancies": {"r²SCAN": 1.45, "PBEsol": 1.51, "RPBE": 1.22, "optB86b-vdW": 1.35}}, "lowest of these routes": {"r²SCAN": "by Ni vacancies", "PBEsol": "by Ni vacancies", "RPBE": "by Ni vacancies", "optB86b-vdW": "by Ni vacancies"}}}, "run_times": ["r²SCAN relaxation of the perfect supercell, in our DFT code (96 atoms): 31 s on 16 vCPUs (AMD EPYC).", "r²SCAN single points at the full cutoff, on the fine mesh with a search for lower electronic states, and on the coarse mesh, in our DFT code, 11 runs (96 to 97 atoms): 29 to 42 s each on one H100.", "single points in PBEsol, RPBE, optB86b-vdW, in our DFT code, 4 runs (96 to 97 atoms): 9 to 34 s each on one H100.", "relaxations of a reference crystal or molecule in each functional, in our DFT code, 8 runs (1 to 12 atoms): 6 to 52 s each on 8 vCPUs (AMD EPYC).", "a search for single sites' forms with the learned potential PET-OMat-S 1.0, which only proposes structures, 2 runs (96 atoms): 41 to 63 s each on 4 vCPUs (AMD EPYC).", "r²SCAN relaxations of one site, in our DFT code, 2 runs (96 atoms): 46 to 147 s each on 8 vCPUs (Intel Xeon 6975P-C).", "a search for forms and paths with the learned potential PET-OMat-S 1.0, which only proposes structures (97 atoms): 893 s on 8 vCPUs (AMD EPYC).", "a stretch of the search for the lowest path, which is many r²SCAN relaxations and elastic bands, in our DFT code (97 atoms): 209 s on one H100."]}